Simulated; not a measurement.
{"formula": "RbNaPa2S5", "space_group": "I4/mcm", "property": "orbital make-up of the electronic states", "method": {"name": "r²SCAN+rVV10, with Löwdin's projections of the states", "program": "our DFT code", "known_error": "In our tests on 61 crystals, our DFT code and VASP agreed within 0.05 eV on a centre and 1 point on a share nine times in ten, but another choice of orbitals often changes a share by 10 to 60% of itself, and typically moves a centre by 0.1 eV, or by 0.3 for an early metal's d and 0.7 for a metal's p."}, "notes": ["Our DFT code projects the states on free atoms' orbitals, made orthogonal by Löwdin's method, and our own script averages over energy, so counts and shares are approximate.", "A shell's centre is the mean energy of the middle 80% of its filled states, over all its element's atoms, and its marks are the means around their 10% and 90% points. Its count includes its share of the bonds, so a formally empty shell has one too.", "Energies are from the Fermi level, and states are counted down to −12 eV, or −17 for Rb 4p, Pa 6d and S 3p. A shell may have gaps between its marks, so its centre is a mean and needn't be a level. Weight in a distant band can pull a mark far out, and the centre too.", "In reality the 5f states of Pa are much changed by spin–orbit coupling and by correlation, which are left out, so their figures are only a rough guide.", "Densities of states are of both spins, and are converged to about 5%, except beside narrow peaks and in dips. Those at the Fermi level are averaged over about 0.1 eV, so beside a steep edge they take in its tail.", "The empty d shell of Rb isn't projected on, though those of Ca, Sr and Ba are. So the other atoms' figures take in part of that weight, and can read up to about a fifth higher than they would beside one of those three.", "The rest of the states lies in shells that aren't named, such as most elements' outer s, or in no orbital, as between the atoms. Most metals' empty p shells aren't projected on, so their neighbours' counts and shares take in part of that weight.", "The d shell of Pa is wide enough to take in part of the neighbours' states, so its weight in the filled states and at the Fermi level can be too high.", "These states are calculated without spin–orbit coupling, which would split Rb 4p.", "The remaining notes are on the crystal's structure and ground state.", "Few compounds of Pa have been made, so a missing competing phase is likelier than usual.", "A partly filled 5f shell has several states in r²SCAN, and a calculation can end in one that is up to 0.1 eV per atom above the lowest, with another gap and another ranking of the magnetic orders.", "r²SCAN puts the filled 5f levels of protactinium too high and the empty ones too low, which can close a gap, and then makes its magnetic order unreliable.", "r²SCAN+rVV10 can give a metal moments that are too large, or that the real one lacks, and can choose the wrong order."], "caution": "The crystal's structure or ground state is in some doubt; see the notes after the results.", "values": {"filled_shells": {"Rb 4p": {"electrons_per_atom": 6.0, "centre_eV": -12.23, "lower_mark_eV": -12.4, "upper_mark_eV": -12.1}, "Pa 6d": {"electrons_per_atom": 2.5, "centre_eV": null, "lower_mark_eV": null, "upper_mark_eV": -2.5}, "Pa 5f": {"electrons_per_atom": 1.7, "centre_eV": -1.96, "lower_mark_eV": -4.3, "upper_mark_eV": -0.2}, "S 3p": {"electrons_per_atom": 4.6, "centre_eV": -3.82, "lower_mark_eV": -5.4, "upper_mark_eV": -2.3}}, "states_at_the_fermi_level_per_eV_per_atom": 0.19, "mean_states_per_eV_per_atom_in_ranges_from_the_fermi_level": {"−1.5 to 0 eV": 0.15, "−0.3 to 0 eV": 0.28, "0 to 0.3 eV": 0.71, "0 to 1.5 eV": 1.75}, "shares_at_the_fermi_level_percent": {"Pa 5f": 79, "Pa 6d": 11, "S 3p": 5, "the rest": 4}, "states_at_the_fermi_level_per_eV_per_atom_of_its_element": {"Pa 6d": 0.1, "Pa 5f": 0.69, "S 3p": 0.018}}, "structure": {"cell": {"a": 7.618, "c": 15.13}, "sites": [["Rb", "4a", 0, 0, 0.25], ["Na", "4b", 0, 0.5, 0.25], ["Pa", "8h", 0.1596, 0.6596, 0], ["S", "4c", 0, 0, 0], ["S", "16l", 0.1488, 0.6488, 0.3857]], "relaxed_in": "r²SCAN+rVV10", "starting_structure": "a calculated one from the Alexandria database"}, "ground_state": {"method": "r²SCAN+rVV10", "program": "our DFT code", "energy_above_hull_meV_per_atom": 39, "magnetic_order": "ferromagnetic", "kind_of_order_is_decided_in_this_method": false}, "notes_on_the_results": {"notes": ["Part of Pa 6d lies far down, among the s bands, which pull its lower mark down to −13.5 eV, and can pull its centre too, which comes out at −5.88 eV, so neither is given as a value.", "Within 1.5 eV of the Fermi level the density of states, per eV and atom and averaged over about 0.1 eV, is highest (3.35) at +0.85 eV. It stays above half of that from +0.48 to +1.28 eV. Unaveraged, it is under 0.002, as in a gap or a very light band, from about −1.57 to −1.22 eV.", "The remaining notes are on the crystal's structure and ground state.", "The ground state's moments on protactinium are the spins alone, without the orbital moments that spin–orbit coupling brings. The real moments on protactinium, and their order, may be quite different, or they may vanish.", "The magnetic order is undecided, since the lowest states are too close to rank with confidence.", "The ground state's bands, in r²SCAN+rVV10, touch or overlap only slightly, and that functional can close a real gap.", "Spin–orbit coupling takes the ground state's density of states at the Fermi level from 0.19 to 0.50 per eV per atom. So large a change may come from a sharp peak, and is then unreliable."]}, "run_times": {"this_property": ["Our DFT code, r²SCAN+rVV10 single point with density of states (18 atoms, 5×5×5 k-mesh, 10×10×10 k-mesh for the density of states, spin-polarised): 1.9 min on 16 vCPUs (Intel Xeon)."]}}